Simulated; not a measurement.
{"material": "amorphous SiO₂/largely crystalline HfO₂ with an oxide layer of 75% Mo and 25% La", "family": "dipole layers between amorphous silica and largely crystalline hafnia", "design": {"dopant": "Mo", "codopant": "La", "share": 25}, "added_cations_1e14_per_cm2": {"La": 1.81, "Mo": 5.44}, "method": "Learned potentials made this structure. NEP89 quenched the two films, and PET-MAD relaxed them, and then, with every mass set to 25 u, melted the middle of the stack at 5000 K, held it at 3200 K for 4.5 ps, cooled it to 1400 K in 9 ps and then to 100 K, and relaxed it. r²SCAN at 500 eV (PAW, Γ point, dipole correction) then relaxed it for up to 12 steps, towards 0.12 eV/Å. Atoms tagged 0 stayed where the potentials put them, and those tagged 2 moved as one body. The undoped stacks' and crystalline oxides' values were calculated beforehand in the DFT code, with the same PAW files. A threshold shift is the vacuum step of a blank, which is the same stack with a layer of HfO₂, less this stack's.", "check_against_measurements": "This method missed its check: for six elements, differences between mean shifts were 0.32 V off, where 0.25 was allowed and predicting no change gives 0.44. That supports a large change's direction, and not its size. The other quantities are unchecked. No measured shift was compared for Mo.", "limits": "There is no silicon channel, gate metal or fixed charge, and the layer was put at the interface by hand. The potentials have no explicit long-range electrostatics. PET-MAD's energies favour large dipoles more than r²SCAN's do, so it probably exaggerates differences between layers. The slab's free faces can set its gap. The melt's height is fixed by an assumed volume for each oxide, which the added thickness mostly repeats.", "note": "This is one small glass. Its step scatters from glass to glass by 0.6 to 1.2 V, depending on the layer, so only the mean of many is a prediction. A state's shares are as the DFT code divides it among the atoms, and another division would give other shares.", "zero_of_the_shifts": "The blank only adds HfO₂ to HfO₂, which should shift nothing, yet its vacuum step lies 0.26 ± 0.05 V from that of the stack with no layer, for an unknown cause. So the zero of these shifts is unsure by about that much, and those from the blank were mostly more negative than the measured ones.", "threshold_shift_of_all_cells_V": {"mean": -0.326, "standard_error": 0.084, "cells": 125, "mean_from_the_stack_with_no_layer": -0.053}, "r2SCAN": {"vacuum_step_hafnia_less_silica_eV": 0.5, "slab_gap_eV": 1.501, "highest_filled_state_shares": {"O": 0.96, "Si": 0.0, "Hf": 0.04, "La": 0.0, "Mo": 0.0}, "lowest_empty_state_shares": {"O": 0.41, "Si": 0.0, "Hf": 0.05, "La": 0.0, "Mo": 0.53}, "threshold_shift_V": -2.325, "largest_force_left_eV_per_angstrom": 0.934, "dopants": {"La": {"effective_coordination_number": 6.18, "oxygen_bond_angstrom": 2.47, "share_of_its_oxygens_on_Si": 0.27, "share_of_its_oxygens_on_Hf": 0.4}, "Mo": {"effective_coordination_number": 4.06, "oxygen_bond_angstrom": 1.786, "share_of_its_oxygens_on_Si": 0.15, "share_of_its_oxygens_on_Hf": 0.56}}, "Si_O_Si_bridges": 44, "oxygens_on_one_Si": 8, "O_O_bonds": 0}, "structure_from_the_learned_potentials": {"cell_angstrom": [10.5, 10.5, 30.0], "elements": "O Si O O O O O O Si Si O O O Si O O O Si O O Si O O O Si Si O Si Si Si Si O O O O O O Si Si O Si O Si O O O O O Si Si O O O Si O O O Si O O Si O Si O O Si Si O O O O O Hf O O O Hf O O O O O O O O O Hf O Hf O O O O O O O Hf O O O O O Hf O Hf O O O Hf O Hf Hf Hf O O O Hf O Hf Hf O O O Hf Hf O Hf O Hf O O Hf O O O Hf O Hf Hf Hf O Hf O O O O O O La La O O O O O O O O Mo Mo O Mo O O O O Mo O O Mo O O Mo", "tags": "11000011000111110101000110110001100010001001010111000100100101010110100021211122221122221212212211122111121222221212111121122122212211111212211111111111111111111111111111111", "positions_angstrom": [[8.816, 3.175, 11.728], [0.708, 1.236, 9.106], [7.84, 9.416, 5.502], [8.157, 5.403, 7.291], [1.144, 0.239, 5.748], [3.814, 4.537, 5.489], [7.011, 8.852, 10.011], [6.884, 0.952, 9.489], [5.002, 1.686, 6.024], [2.759, 5.348, 6.452], [5.724, 2.92, 5.278], [5.108, 1.497, 12.02], [4.737, 10.167, 10.02], [4.682, 10.454, 11.625], [5.775, 4.209, 11.89], [6.835, 6.814, 11.637], [7.448, 3.324, 8.799], [10.061, 3.688, 10.792], [1.737, 1.59, 7.87], [3.174, 10.272, 12.205], [8.158, 5.497, 5.663], [0.932, 2.723, 5.55], [3.029, 6.828, 5.87], [9.406, 4.778, 9.743], [3.612, 6.322, 13.683], [9.995, 9.21, 8.554], [9.782, 8.52, 10.016], [2.06, 4.017, 12.748], [6.322, 9.556, 6.068], [4.019, 7.942, 6.486], [8.679, 4.283, 8.341], [5.237, 5.735, 9.858], [10.068, 6.763, 12.94], [1.177, 5.092, 6.35], [6.14, 9.698, 7.686], [0.122, 8.522, 5.505], [1.007, 1.293, 12.893], [4.744, 5.787, 8.348], [5.435, 4.437, 5.733], [9.903, 0.354, 8.603], [5.618, 5.774, 11.429], [5.652, 0.36, 5.407], [0.051, 3.935, 6.128], [4.443, 6.419, 12.325], [9.838, 3.474, 7.523], [5.01, 2.872, 9.836], [8.956, 8.503, 7.541], [1.477, 0.424, 10.316], [1.606, 0.17, 11.913], [6.209, 2.306, 8.9], [4.578, 7.365, 7.922], [5.369, 8.294, 5.654], [9.338, 4.465, 5.174], [7.022, 8.446, 11.581], [8.583, 6.984, 5.263], [2.973, 9.179, 6.395], [0.154, 2.528, 9.872], [1.333, 9.26, 6.352], [5.412, 1.902, 7.569], [3.274, 3.447, 11.827], [9.041, 8.372, 5.92], [5.735, 9.34, 12.26], [1.845, 1.586, 6.251], [4.72, 10.182, 14.709], [5.596, 4.886, 7.295], [4.784, 2.988, 11.427], [6.186, 10.006, 9.249], [3.397, 1.702, 5.841], [0.765, 9.341, 12.391], [3.217, 5.222, 8.034], [0.969, 8.95, 7.909], [6.674, 5.241, 5.034], [6.472, 7.695, 24.54], [4.963, 3.129, 16.634], [10.428, 5.956, 24.913], [2.222, 5.568, 13.294], [8.539, 7.82, 20.262], [8.92, 9.405, 18.806], [2.37, 9.453, 24.96], [5.175, 9.444, 24.909], [2.688, 4.197, 23.136], [10.469, 4.208, 22.95], [2.353, 5.832, 16.972], [6.641, 7.754, 20.295], [2.37, 5.947, 24.954], [7.944, 0.698, 23.149], [6.47, 0.696, 24.536], [7.616, 9.449, 24.966], [1.404, 4.621, 18.538], [10.475, 0.699, 22.953], [6.694, 4.423, 20.187], [10.42, 2.46, 24.904], [2.694, 0.698, 23.145], [3.452, 8.689, 16.644], [5.225, 7.689, 22.951], [7.947, 7.702, 23.155], [4.936, 0.732, 20.768], [3.426, 0.59, 19.241], [7.956, 1.922, 18.695], [5.218, 4.194, 22.944], [2.364, 2.452, 24.955], [1.061, 6.425, 19.219], [8.679, 0.601, 20.199], [9.072, 9.437, 21.302], [9.47, 2.666, 17.498], [10.477, 7.714, 22.96], [4.09, 5.857, 21.25], [7.941, 4.204, 23.143], [3.808, 5.946, 23.427], [7.611, 2.449, 24.955], [9.059, 5.952, 23.439], [1.22, 4.201, 24.533], [4.774, 7.68, 20.755], [5.224, 0.691, 22.948], [10.38, 1.118, 18.724], [5.173, 5.94, 24.905], [4.274, 4.969, 16.862], [0.606, 7.922, 16.635], [2.099, 7.721, 18.13], [10.052, 9.679, 17.208], [5.169, 2.447, 24.902], [7.407, 4.416, 13.964], [1.833, 10.366, 14.996], [1.226, 7.702, 24.543], [1.221, 0.701, 24.538], [8.388, 6.923, 18.337], [3.81, 9.448, 23.432], [7.616, 5.945, 24.964], [9.054, 2.453, 23.43], [7.511, 1.597, 13.881], [10.426, 9.46, 24.924], [3.805, 2.448, 23.425], [4.067, 2.473, 21.31], [3.837, 7.614, 19.036], [6.766, 0.263, 20.42], [8.575, 4.2, 20.622], [8.996, 6.06, 21.193], [6.466, 4.196, 24.532], [0.985, 1.791, 14.869], [9.063, 9.452, 23.444], [2.695, 7.7, 23.148], [4.778, 4.129, 20.478], [8.919, 2.346, 21.265], [1.414, 9.684, 18.359], [8.266, 8.857, 12.478], [8.864, 9.062, 15.812], [9.823, 4.058, 19.06], [0.722, 4.138, 11.832], [7.275, 9.79, 14.553], [0.385, 6.015, 15.312], [7.698, 3.11, 16.606], [2.141, 1.61, 16.882], [5.429, 2.273, 19.124], [2.068, 3.313, 14.211], [0.475, 3.96, 16.819], [9.896, 3.168, 14.446], [6.088, 5.571, 17.399], [6.478, 7.984, 16.158], [6.326, 2.19, 17.52], [7.41, 6.7, 16.874], [4.317, 5.675, 14.957], [3.274, 9.328, 15.056], [8.552, 5.992, 15.747], [1.752, 2.706, 19.379], [1.35, 7.054, 10.956], [4.083, 9.48, 21.28], [1.898, 1.119, 18.552], [3.592, 4.498, 18.792], [10.03, 1.102, 16.188], [0.037, 7.844, 11.639], [3.024, 7.822, 14.02], [6.278, 0.623, 16.845], [8.343, 3.094, 13.53]]}, "structure_after_r2SCAN": {"cell_angstrom": [10.5, 10.5, 30.0], "elements": "O Si O O O O O O Si Si O O O Si O O O Si O O Si O O O Si Si O Si Si Si Si O O O O O O Si Si O Si O Si O O O O O Si Si O O O Si O O O Si O O Si O Si O O Si Si O O O O O Hf O O O Hf O O O O O O O O O Hf O Hf O O O O O O O Hf O O O O O Hf O Hf O O O Hf O Hf Hf Hf O O O Hf O Hf Hf O O O Hf Hf O Hf O Hf O O Hf O O O Hf O Hf Hf Hf O Hf O O O O O O La La O O O O O O O O Mo Mo O Mo O O O O Mo O O Mo O O Mo", "tags": "11000011000111110101000110110001100010001001010111000100100101010110100021211122221122221212212211122111121222221212111121122122212211111212211111111111111111111111111111111", "positions_angstrom": [[8.886, 3.268, 11.74], [0.705, 1.246, 9.106], [7.84, 9.416, 5.502], [8.157, 5.403, 7.291], [1.144, 0.239, 5.748], [3.814, 4.537, 5.489], [7.036, 8.852, 9.979], [6.903, 0.951, 9.478], [5.002, 1.686, 6.024], [2.759, 5.348, 6.452], [5.724, 2.92, 5.278], [5.106, 1.514, 11.974], [4.752, 10.165, 10.0], [4.711, 10.459, 11.605], [5.867, 4.203, 11.824], [6.969, 6.808, 11.562], [7.448, 3.324, 8.799], [10.099, 3.741, 10.765], [1.737, 1.59, 7.87], [3.195, 10.264, 12.161], [8.158, 5.497, 5.663], [0.932, 2.723, 5.55], [3.029, 6.828, 5.87], [9.417, 4.808, 9.71], [3.73, 6.454, 13.591], [9.995, 9.21, 8.554], [9.77, 8.514, 9.996], [2.141, 4.164, 12.607], [6.322, 9.556, 6.068], [4.019, 7.942, 6.486], [8.679, 4.283, 8.341], [5.307, 5.733, 9.824], [10.153, 6.792, 12.821], [1.177, 5.092, 6.35], [6.14, 9.698, 7.686], [0.122, 8.522, 5.505], [1.159, 1.485, 12.781], [4.744, 5.787, 8.348], [5.435, 4.437, 5.733], [9.903, 0.354, 8.603], [5.741, 5.776, 11.383], [5.652, 0.36, 5.407], [0.051, 3.935, 6.128], [4.594, 6.475, 12.253], [9.838, 3.474, 7.523], [5.023, 2.881, 9.796], [8.956, 8.503, 7.541], [1.502, 0.428, 10.28], [1.647, 0.25, 11.888], [6.222, 2.298, 8.889], [4.578, 7.365, 7.922], [5.369, 8.294, 5.654], [9.338, 4.465, 5.174], [7.085, 8.449, 11.549], [8.583, 6.984, 5.263], [2.973, 9.179, 6.395], [0.154, 2.541, 9.867], [1.333, 9.26, 6.352], [5.412, 1.902, 7.569], [3.341, 3.537, 11.727], [9.041, 8.372, 5.92], [5.797, 9.362, 12.224], [1.845, 1.586, 6.251], [4.744, 10.434, 14.504], [5.596, 4.886, 7.295], [4.833, 3.012, 11.385], [6.2, 10.007, 9.244], [3.397, 1.702, 5.841], [0.713, 9.501, 12.411], [3.217, 5.222, 8.034], [0.969, 8.95, 7.909], [6.674, 5.241, 5.034], [6.591, 7.552, 24.084], [5.285, 3.547, 16.523], [10.547, 5.813, 24.457], [2.343, 5.724, 13.12], [8.755, 7.675, 19.823], [9.035, 9.455, 18.436], [2.489, 9.309, 24.504], [5.294, 9.301, 24.453], [2.807, 4.054, 22.68], [10.588, 4.065, 22.494], [2.426, 5.855, 16.766], [6.848, 7.666, 19.852], [2.489, 5.803, 24.498], [8.063, 0.555, 22.693], [6.589, 0.552, 24.08], [7.735, 9.306, 24.51], [1.588, 4.604, 18.303], [10.594, 0.556, 22.497], [6.776, 4.406, 19.762], [10.539, 2.316, 24.448], [2.813, 0.554, 22.689], [3.554, 8.925, 16.501], [5.344, 7.546, 22.495], [8.066, 7.559, 22.699], [5.058, 0.588, 20.358], [3.564, 0.517, 18.868], [8.072, 2.155, 18.477], [5.337, 4.051, 22.487], [2.483, 2.308, 24.499], [1.219, 6.432, 18.991], [8.789, 0.5, 19.87], [9.203, 9.312, 20.874], [9.599, 2.693, 17.223], [10.596, 7.57, 22.504], [4.22, 5.769, 20.83], [8.06, 4.06, 22.687], [3.927, 5.803, 22.97], [7.73, 2.305, 24.499], [9.178, 5.809, 22.983], [1.34, 4.058, 24.077], [4.987, 7.516, 20.28], [5.342, 0.548, 22.492], [10.476, 1.096, 18.373], [5.292, 5.797, 24.449], [4.521, 5.416, 16.88], [0.845, 7.973, 16.338], [2.206, 7.713, 17.88], [10.239, 9.703, 16.925], [5.288, 2.304, 24.446], [7.381, 4.542, 13.838], [1.86, 10.453, 14.79], [1.345, 7.559, 24.087], [1.34, 0.558, 24.082], [8.727, 6.993, 17.879], [3.929, 9.304, 22.976], [7.735, 5.802, 24.508], [9.173, 2.309, 22.974], [7.5, 1.701, 13.736], [10.545, 9.317, 24.468], [3.924, 2.305, 22.969], [4.145, 2.3, 20.9], [4.154, 7.193, 18.402], [6.879, 0.18, 19.951], [8.652, 4.065, 20.199], [9.09, 5.915, 20.763], [6.585, 4.053, 24.075], [1.095, 1.952, 14.788], [9.182, 9.309, 22.988], [2.814, 7.557, 22.692], [4.914, 3.982, 20.186], [9.085, 2.252, 20.868], [1.47, 9.632, 18.24], [8.332, 8.902, 12.418], [8.841, 8.85, 15.8], [10.017, 4.085, 18.713], [0.803, 4.288, 11.698], [7.297, 9.901, 14.472], [0.587, 5.905, 15.099], [7.926, 3.192, 16.256], [2.256, 1.553, 16.642], [5.536, 2.248, 18.82], [2.097, 3.529, 14.087], [0.747, 3.778, 16.539], [9.968, 3.33, 14.341], [6.447, 5.985, 17.04], [6.477, 8.073, 15.516], [6.478, 2.388, 17.255], [7.733, 7.078, 16.348], [4.376, 5.848, 14.897], [3.355, 9.495, 14.886], [8.751, 6.136, 15.3], [1.877, 2.64, 19.168], [1.482, 7.325, 10.942], [4.222, 9.281, 20.753], [2.001, 1.084, 18.319], [3.702, 4.434, 18.529], [10.048, 1.066, 15.857], [0.09, 7.97, 11.62], [3.181, 7.968, 13.869], [6.388, 0.861, 16.481], [8.35, 3.21, 13.528]]}, "run_times": ["melt and quench of 2 cells with the learned potential PET-MAD, 64 runs (173 atoms): 2,351 to 5,609 s each on 4 vCPUs (AMD EPYC, Intel Xeon).", "r²SCAN relaxation, 127 runs (173 atoms): 161 to 933 s each on 16 vCPUs (AMD EPYC, Intel Xeon).", "HSE06 single point, 4 runs (173 atoms): 524 to 1,061 s each on 16 vCPUs (AMD EPYC, Intel Xeon)."]}